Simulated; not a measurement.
{"formula": "MnAu3", "space_group": "P4/mmm", "property": "plasma frequency and Fermi velocity", "method": {"name": "r²SCAN", "program": "The DFT code and BoltzTraP2 26.3.1", "known_error": "In our tests on 28 metals, its plasma frequencies missed the measured ones by 13% in the median and were mostly too high, most of all in the magnets Fe and FeSn, at 1.7 and 2.6 times the measured."}, "notes": ["BoltzTraP2 interpolated the bands from 693 irreducible k-points. The sums over the Fermi surface are at 300 K, without spin–orbit coupling. The plasma frequency is Drude's, unscreened. All electrons are taken to have one mean free path λ, which isn't calculated. Correlations that make electrons heavier are left out.", "These are the figures of the magnetic order that is given, and can change much with that order.", "The remaining notes are on the crystal's structure and ground state.", "r²SCAN can give a metal moments that are too large, or that the real one lacks, and can choose the wrong order."], "structure": {"cell": {"a": 3.422, "c": 5.847}, "sites": [["Mn", "1a", 0, 0, 0], ["Au", "1b", 0, 0, 0.5], ["Au", "2h", 0.5, 0.5, 0.2404]], "relaxed_in": "r²SCAN", "starting_structure": "a calculated one from the Alexandria database"}, "values": {"plasma_frequency_eV": 5.88, "rms_fermi_velocity_1e5_m_per_s": 8.25, "resistivity_times_mean_free_path_1e-16_ohm_m2": 12.2, "lowest_plasma_frequency_eV": 5.43, "highest_plasma_frequency_eV": 6.09, "resistivity_times_mean_free_path_along_best_axis_1e-16_ohm_m2": 11.4, "resistivity_times_mean_free_path_along_worst_axis_1e-16_ohm_m2": 13.9}, "ground_state": {"method": "r²SCAN", "program": "dft", "energy_above_hull_meV_per_atom": 25, "magnetic_order": "antiferromagnetic"}, "notes_on_the_results": {"notes": ["The plasma frequency is 6.09 eV in the ab plane and 5.43 along c, with a root mean square of 5.88. On their own k-mesh, these sums have 0.33 states per eV and atom at the Fermi level.", "The resistivity times λ is 11.4 × 10⁻¹⁶ Ω m² in the ab plane and 13.9 along c, with a harmonic mean of 12.2.", "The remaining notes are on the crystal's structure and ground state.", "The crystal's relaxation began in space group Pmmm with 4 atoms in the primitive cell, and ended within 0.03 Å of the higher symmetry of space group P4/mmm.", "Another structure of this formula, one from OQMD in space group Pmmn, lies 15 meV per atom below the crystal."]}, "run_times": {"this_property": ["r²SCAN single point with band energies, 6 runs (8 atoms, 1,456 k-points, spin-polarised): from 23 s (bands at 347 k-points) to 75 s (bands at 320 k-points) on 16 vCPUs, summing to 4.6 min.", "BoltzTraP2, band interpolation and Boltzmann transport, 3 runs (8 atoms, 10 bands): from 19 s (266 irreducible k-points) to 26 s (693 irreducible k-points) on 4 vCPUs (AMD EPYC), summing to 67 s.", "Together these used 78 vCPU-minutes."]}}